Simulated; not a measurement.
{"material": "TiIr3", "structure_type": "space group Pm-3m", "space_group": "Pm-3m (221)", "method": "Plane-wave PAW DFT, on a perfect, fully ordered crystal. r²SCAN, PBEsol and RPBE each relaxed it at 0 K within its space group, and searched its primitive cell for a lower electronic or magnetic state. Each keeps its own lattice. The main method is r²SCAN, whose lattice and moments any further method takes, with no such search. Spin–orbit coupling is left out unless it's named. The linearised Boltzmann equation was solved with harmonic phonons and their couplings from density-functional perturbation theory. It leaves out thermal expansion, anharmonicity, defects, and scattering by other electrons or by spins. A mean resistivity is that of the mean conductivity. A mean free path is the Fermi surface's ρλ over the resistivity, unless it's weighted by the current.", "lab_check": "This method missed its lab check. At room temperature the main method differed from the measured phonon-limited resistivities of 10 compounds by a factor of 1.6 on average (7 too low). Studies of one compound can differ by 70%. It differed from 16 less certain values, most of which include defects' resistance, by a factor of 1.9 on average (15 too low).", "conventional_cell_by_method": {"r²SCAN": {"a_A": 3.8514}, "PBEsol": {"a_A": 3.8331}, "RPBE": {"a_A": 3.893}}, "primitive_cell_in_r²SCAN": {"vectors_A": [[3.8514, 0.0, 0.0], [0.0, 3.8514, 0.0], [0.0, 0.0, 3.8514]], "fractional_sites": [["Ti", 0.0, 0.0, 0.0], ["Ir", 0.0, 0.5, 0.5], ["Ir", 0.5, 0.0, 0.5], ["Ir", 0.5, 0.5, 0.0]]}, "by_method": {"r²SCAN": {"resistivity_uohm_cm": {"295 K": 12.6, "373 K": 16.1, "673 K": 28.8}, "at_295_K": {"mean_free_path_nm": 6.36, "current_weighted_mean_free_path_nm": 7.73}, "on_the_0_K_Fermi_surface": {"electron_phonon_coupling": 0.436, "transport_coupling": 0.467, "log_mean_phonon_meV": 17.0, "squared_plasma_energy_eV2": 35.8}}, "PBEsol": {"resistivity_uohm_cm": {"295 K": 11.3, "373 K": 14.4, "673 K": 26.2}, "at_295_K": {"mean_free_path_nm": 6.77, "current_weighted_mean_free_path_nm": 8.18}, "on_the_0_K_Fermi_surface": {"electron_phonon_coupling": 0.394, "transport_coupling": 0.409, "log_mean_phonon_meV": 17.6, "squared_plasma_energy_eV2": 37.4}}, "RPBE": {"resistivity_uohm_cm": {"295 K": 13.5, "373 K": 17.2, "673 K": 30.9}, "at_295_K": {"mean_free_path_nm": 5.89, "current_weighted_mean_free_path_nm": 7.19}, "on_the_0_K_Fermi_surface": {"electron_phonon_coupling": 0.427, "transport_coupling": 0.45, "log_mean_phonon_meV": 16.2, "squared_plasma_energy_eV2": 33.7}}, "r²SCAN with spin–orbit coupling": {"resistivity_uohm_cm": {"295 K": 14.1, "373 K": 18.1, "673 K": 33.0}, "at_295_K": {"mean_free_path_nm": 6.1, "current_weighted_mean_free_path_nm": 7.22}, "on_the_0_K_Fermi_surface": {"electron_phonon_coupling": 0.409, "transport_coupling": 0.414, "log_mean_phonon_meV": 17.6, "squared_plasma_energy_eV2": 30.2}}}, "mean_resistivity_at_295_K": {"range_across_methods_as_percent_of_their_mean": 22.0, "over_copper's_in_the_same_functional": {"r²SCAN": 7.61, "PBEsol": 6.95, "RPBE": 7.23, "r²SCAN with spin–orbit coupling": 8.53}}, "convergence_in_r²SCAN_at_295_K": {"meshes": {"electrons": [16, 16, 16], "phonons": [4, 4, 4], "scattering": [16, 16, 16]}, "compared_with": "only a scattering mesh of half the divisions", "largest_change_of_the_resistivity_along_an_axis_percent": -1.8}, "run_times": ["r²SCAN relaxation of the crystal, with a search for lower electronic states, in the DFT code (4 atoms): 50 s on 32 vCPUs (AMD EPYC).", "PBEsol relaxation of the crystal, with a search for lower electronic states, in the DFT code (4 atoms): 18 s on 32 vCPUs (Intel Xeon).", "RPBE relaxation of the crystal, with a search for lower electronic states, in the DFT code (4 atoms): 70 s on 32 vCPUs (Intel Xeon).", "r²SCAN phonons and phonon-limited resistivity, in the DFT code, 2 runs (4 atoms): 682 to 729 s each on 32 vCPUs (AMD EPYC 9755).", "PBEsol phonons and phonon-limited resistivity, in the DFT code, 2 runs (4 atoms): 226 to 338 s each on 32 vCPUs (AMD EPYC, AMD EPYC 9755).", "RPBE phonons and phonon-limited resistivity, in the DFT code, 2 runs (4 atoms): 198 to 233 s each on 32 vCPUs (AMD EPYC).", "r²SCAN with spin–orbit coupling phonons and phonon-limited resistivity, in the DFT code, 2 runs (4 atoms): 1,514 to 2,059 s each on 32 vCPUs (AMD EPYC)."]}